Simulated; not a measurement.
{"material": "amorphous Ta₅₄Nb₂₄Zr₂₂ oxide", "family": "optical oxide films and glasses", "design": {"base": "Ta", "second": "Zr", "second_percent": 22, "third": "Nb", "third_percent": 24, "fourth": null, "fourth_percent": 0}, "nominal_atomic_percent": {"Nb": 7.08, "O": 70.5, "Ta": 15.93, "Zr": 6.49}, "method": "One cell of this glass, which learned potentials quenched from the melt and DFT then relaxed. One cell's values scatter about the glass's. Springs kept the hot anions from pairing. So fast a quench leaves more disorder than a real glass has, and the composition may really crystallise or unmix. VASP then calculated the cells in r²SCAN+rVV10 at one k-point, without spin. A cell counts as relaxed if no force is over 0.15 eV/Å. A learned potential proposes how the ions follow a strain or a field, and directions in which it slides are pinned. That can leave one cell's modulus a fifth too high. The moduli are Voigt's averages, an upper bound. Neighbours are counted within 1.32 times the cation's usual distance to its three nearest anions, and their means are over the cations. The mean bond length averages each kind of bond's median. The formation energy is from the elements' crystals and molecules, whose runs had their own cutoff and k-meshes, with no correction. The electrons' responses are plain r²SCAN's. The spectrum is of independent electrons on a finer mesh, with the empty bands raised by HSE06's shift. Tauc's line is fitted where α is 30,000 to 200,000 per cm, and no gap is given where it ends well below the cells' lowest transitions. The index is at 633 nm, from ε∞ in a finite field, with that spectrum's dispersion.", "check_against_measurements": {"summary": "Against measurements on dense films and bulk glasses of oxides and oxynitrides, this method's mean error, and its root-mean-square error in a change, were: density 1% low and 5% (45 cases); Young's modulus 18% low and 21% (29 cases); index 1% high and 3% (34 cases); dielectric constant κ 3% low and 37% (76 cases); Tauc gap 13% low and 23% (31 cases, and 1 with no value). Over amorphous materials of all sorts, they were 1% high and 2% for 50 bond lengths, and 1% high and 13% for 53 coordination numbers. No formation energy or thermal conductivity was compared.", "properties": {"density": {"bar": "met", "least_change_taken_as_resolved": "12%"}, "Young's modulus": {"bar": "missed, with an error in a change of 21% (23% among films), against a bar of 11% and 64% for predicting no change", "least_change_taken_as_resolved": "26%"}, "refractive index": {"bar": "missed, with an error in a change of 4.1% among films, against a bar of 3.5% and 19% for predicting no change", "least_change_taken_as_resolved": "7%"}, "dielectric constant κ": {"bar": "missed, with an error in a change of 37% (45% among films), against a bar of 15% and 90% for predicting no change", "least_change_taken_as_resolved": "57%"}, "Tauc gap": {"bar": "missed, with an error in a change of 23%, against a bar of 9% and 39% for predicting no change", "least_change_taken_as_resolved": "26%"}, "mean bond length": {"bar": "missed, with an error in a change of 2.7% among films, against a bar of 2% and 22% for predicting no change", "least_change_taken_as_resolved": "4%"}, "mean coordination number": {"bar": "missed, with an error in a change of 13% (15% among films), against a bar of 10% and 69% for predicting no change", "least_change_taken_as_resolved": "17%"}}}, "atoms_in_the_cell": {"Nb": 7, "O": 72, "Ta": 17, "Zr": 6}, "density_g_per_cm3": 6.128, "youngs_modulus_gpa": 74.016, "mean_coordination": 5.7, "mean_bond_length_angstrom": 1.991, "formation_energy_ev_per_atom": -3.103, "static_dielectric_constant": 22.482, "refractive_index": 2.086, "tauc_gap_ev": 4.552, "bulk_modulus_gpa": 64.93, "shear_modulus_gpa": 28.25, "electronic_dielectric_constant": 4.169, "hse06_gap_between_levels_at_gamma_ev": 4.409, "failures": [], "structure_from_the_learned_potential": {"cubic_cell_side_angstrom": 11.359, "positions_angstrom": {"Nb": [[1.259, 2.86, 5.324], [2.913, 1.501, 9.8], [10.515, 10.379, 0.564], [7.207, 0.867, 5.29], [1.335, 9.071, 2.953], [7.829, 8.763, 4.998], [6.269, 1.106, 10.447]], "O": [[6.407, 8.9, 6.406], [3.368, 3.573, 6.308], [8.794, 9.572, 9.154], [11.093, 9.126, 2.139], [6.303, 10.07, 1.665], [5.992, 2.166, 6.074], [4.629, 8.009, 2.379], [10.869, 2.569, 4.824], [11.045, 11.168, 4.693], [4.693, 9.168, 11.005], [5.953, 5.692, 2.532], [8.839, 9.558, 0.447], [10.036, 3.297, 10.681], [7.337, 7.304, 0.559], [9.609, 8.491, 4.576], [9.92, 4.911, 8.1], [1.75, 7.244, 3.17], [10.345, 0.548, 10.874], [4.268, 8.381, 4.887], [3.535, 1.828, 4.423], [6.971, 7.413, 4.123], [10.956, 6.452, 5.85], [2.526, 9.758, 6.975], [7.628, 11.213, 6.835], [4.666, 11.165, 5.978], [0.104, 0.303, 1.78], [5.115, 9.709, 8.313], [9.43, 7.01, 9.872], [0.74, 3.817, 6.775], [2.115, 6.151, 6.093], [8.546, 4.377, 2.416], [8.757, 8.615, 6.846], [1.843, 1.087, 6.187], [4.888, 6.351, 10.085], [6.492, 2.571, 9.439], [3.679, 5.618, 3.382], [7.68, 4.921, 10.323], [2.177, 10.524, 4.01], [7.367, 10.427, 4.223], [1.332, 2.651, 9.963], [2.457, 9.381, 1.503], [11.325, 10.064, 7.108], [6.341, 1.205, 3.503], [3.105, 5.482, 0.631], [2.474, 5.295, 8.531], [3.747, 1.557, 8.112], [1.235, 1.7, 3.401], [4.057, 11.322, 2.189], [5.256, 4.732, 7.923], [9.131, 0.092, 2.447], [0.684, 4.102, 0.866], [0.291, 5.46, 9.85], [0.155, 9.437, 10.665], [8.77, 1.437, 4.658], [6.886, 11.113, 9.446], [6.729, 8.155, 9.288], [4.196, 7.461, 7.531], [9.673, 5.683, 0.591], [0.222, 7.728, 7.952], [10.369, 2.596, 2.074], [2.173, 1.513, 0.731], [4.465, 0.782, 10.76], [4.994, 5.878, 5.561], [1.94, 11.314, 9.448], [1.573, 4.35, 4.159], [3.887, 2.982, 2.145], [5.776, 4.259, 0.579], [3.78, 3.442, 10.183], [7.178, 1.259, 0.745], [10.884, 5.696, 3.308], [0.766, 8.705, 5.052], [2.676, 8.332, 9.535]], "Ta": [[1.036, 6.11, 4.492], [2.918, 1.402, 2.509], [4.42, 9.539, 1.423], [4.561, 8.029, 9.413], [5.073, 6.835, 3.951], [8.252, 8.201, 10.531], [10.561, 1.159, 3.439], [3.794, 5.342, 6.978], [1.267, 10.688, 5.701], [9.643, 4.96, 9.931], [7.261, 0.158, 2.289], [10.635, 8.346, 6.32], [4.378, 9.298, 6.529], [4.167, 1.708, 6.193], [7.291, 9.736, 8.086], [4.312, 4.758, 1.811], [10.381, 4.578, 1.926]], "Zr": [[1.18, 9.428, 8.943], [2.015, 4.567, 10.53], [0.103, 2.053, 0.304], [7.477, 5.389, 1.081], [5.641, 4.425, 9.839], [0.493, 5.62, 7.775]]}}, "structure_relaxed_by_dft": {"cubic_cell_side_angstrom": 11.371, "positions_angstrom": {"Nb": [[1.231, 2.883, 5.342], [2.917, 1.494, 9.831], [10.51, 10.387, 0.594], [7.202, 0.893, 5.287], [1.341, 9.098, 2.927], [7.834, 8.769, 5.001], [6.282, 1.087, 10.48]], "O": [[6.422, 8.897, 6.413], [3.374, 3.579, 6.296], [8.826, 9.57, 9.158], [11.088, 9.13, 2.15], [6.321, 10.056, 1.659], [5.991, 2.179, 6.084], [4.624, 8.02, 2.371], [10.86, 2.595, 4.827], [11.059, 11.2, 4.714], [4.708, 9.184, 10.998], [5.954, 5.68, 2.536], [8.824, 9.583, 0.449], [10.053, 3.311, 10.728], [7.355, 7.308, 0.567], [9.615, 8.477, 4.594], [9.93, 4.928, 8.115], [1.761, 7.283, 3.179], [10.375, 0.55, 10.92], [4.283, 8.39, 4.881], [3.579, 1.785, 4.406], [6.969, 7.426, 4.119], [10.971, 6.469, 5.869], [2.542, 9.767, 6.945], [7.631, 11.22, 6.814], [4.702, 11.184, 5.983], [0.131, 0.29, 1.816], [5.125, 9.72, 8.31], [9.433, 7.013, 9.886], [0.74, 3.822, 6.81], [2.121, 6.171, 6.106], [8.56, 4.378, 2.418], [8.769, 8.647, 6.847], [1.86, 1.101, 6.171], [4.91, 6.363, 10.083], [6.488, 2.557, 9.477], [3.665, 5.641, 3.365], [7.683, 4.918, 10.332], [2.177, 10.556, 3.997], [7.392, 10.438, 4.222], [1.339, 2.649, 9.999], [2.453, 9.407, 1.477], [11.352, 10.084, 7.118], [6.335, 1.18, 3.507], [3.112, 5.501, 0.618], [2.472, 5.292, 8.537], [3.735, 1.562, 8.124], [1.231, 1.73, 3.413], [4.08, 11.327, 2.179], [5.259, 4.725, 7.929], [9.174, 0.065, 2.417], [0.698, 4.106, 0.879], [0.288, 5.47, 9.865], [0.138, 9.438, 10.697], [8.772, 1.431, 4.615], [6.901, 11.113, 9.452], [6.736, 8.171, 9.296], [4.213, 7.463, 7.528], [9.687, 5.69, 0.592], [0.213, 7.744, 7.969], [10.384, 2.599, 2.083], [2.182, 1.484, 0.73], [4.472, 0.771, 10.786], [4.986, 5.88, 5.556], [1.939, 11.318, 9.464], [1.573, 4.376, 4.202], [3.849, 2.988, 2.147], [5.777, 4.26, 0.575], [3.775, 3.436, 10.2], [7.182, 1.244, 0.77], [10.917, 5.719, 3.3], [0.759, 8.728, 5.055], [2.677, 8.344, 9.533]], "Ta": [[1.028, 6.153, 4.507], [2.918, 1.384, 2.539], [4.429, 9.554, 1.408], [4.568, 8.045, 9.406], [5.073, 6.837, 3.945], [8.256, 8.214, 10.54], [10.571, 1.158, 3.44], [3.793, 5.364, 6.989], [1.28, 10.705, 5.703], [9.648, 4.964, 9.955], [7.286, 0.119, 2.309], [10.652, 8.377, 6.334], [4.396, 9.321, 6.518], [4.158, 1.724, 6.206], [7.31, 9.753, 8.088], [4.305, 4.756, 1.806], [10.4, 4.585, 1.927]], "Zr": [[1.161, 9.438, 8.979], [2.013, 4.579, 10.543], [0.127, 2.048, 0.334], [7.478, 5.39, 1.091], [5.642, 4.422, 9.844], [0.481, 5.636, 7.79]]}}, "run_times": ["melt and quench on the learned potential PET-MAD-S 1.6 (with VASP's single points, to correct its pressure), 6 runs (98 to 102 atoms): 7,153 to 8,324 s each on 4 vCPUs (AMD EPYC).", "r²SCAN+rVV10 relaxation in VASP, 6 runs (98 to 102 atoms): 404 to 1,402 s each on 16 vCPUs (AMD EPYC, Intel Xeon).", "r²SCAN response to a field in VASP, 4 runs (98 to 102 atoms): 1,533 to 3,661 s each on 16 vCPUs (AMD EPYC, Intel Xeon).", "r²SCAN+rVV10 force constants in VASP, 4 runs (98 to 102 atoms): 626 to 986 s each on 16 vCPUs (AMD EPYC, Intel Xeon).", "r²SCAN+rVV10 elastic constants in VASP, 6 runs (98 to 102 atoms): 795 to 2,036 s each on 16 vCPUs (AMD EPYC, Intel Xeon).", "HSE06 levels in VASP, 4 runs (98 to 102 atoms): 170 to 376 s each on 16 vCPUs (AMD EPYC, Intel Xeon).", "r²SCAN optical spectrum in VASP, 4 runs (98 to 102 atoms): 609 to 1,188 s each on 16 vCPUs (AMD EPYC)."]}